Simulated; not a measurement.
{"fragment": "HiPr-amd", "formula": "C8H18N2", "abbreviations": {"HiPr-amd": "N,N'-diisopropylacetamidine, C8H18N2"}, "face": "Ni₂Al₃(10-11)", "about": "Part of a network of reactions for the thermal atomic layer deposition of Ni2Al3 on itself. The slab was cut from the crystal at rev-vdW-DF2's lattice (a = 4.023, c = 4.895 Å), and is 8.5 Å thick, with its lowest 56% of atoms held and Al outermost. In rev-vdW-DF2 it had the lowest surface energy of 27 endings of 9 low-index faces that aren't polar, each in its smallest cell, at chemical potentials midway between those of the film's equilibria with its two neighbouring solids. In rev-vdW-DF2's tests of this slab with Cl, CO and an adatom, a finer k-mesh than the energies' moved an energy of adsorption by up to 0.01 eV (0.9%), a wider cell (where the site was the same) by 0.01 eV (0.9%), and more held layers by 0.04 eV (2.9%), where the percentages are of those energies' mean size.", "method": "Plane-wave PAW DFT. rev-vdW-DF2 made the structures and vibrations, from starts that learned potentials proposed, and r²SCAN+rVV10, optB88-vdW and RPBE are single points on those structures. optB88-vdW is close kin to rev-vdW-DF2, so their agreement shows little, and RPBE has no dispersion, so it binds large fragments too weakly. A star marks what is adsorbed. Each fragment is alone in its cell on a clean face, where a film that grows is crowded and rough. Energies are electronic, with no zero-point energy unless they say so. The slab is Al96Ni48, with its lowest 80 atoms held, in a cell of 1.93 nm² by 27.5 Å, with a dipole correction. Its k-mesh is 2×2 shifted for structures and 3×3 for energies, which are extrapolated from a Gaussian smearing of 0.2 eV. Each energy had a search for lower electronic states. rev-vdW-DF2's also tested for a magnet, and the other methods have spin only where it found one. Free molecules and solids were relaxed in rev-vdW-DF2 too, in cells and meshes of their own, and each method has one cutoff for them and the slab. Atoms count as bonded within 1.22 times the sum of their covalent radii plus 0.1 Å, and hollows of different stacking aren't told apart. Wavenumbers are with the slab held still, so by the reduced mass the stretch of a bond to one of its atoms is too low, by up to about half where that atom is much the lighter.", "search": "The learned potential PET-MAD relaxed 112 starts, which were made by docking it at random sites. It then tried 96 changes to the lowest. Another learned potential relaxed 144 more starts. DFT relaxed 4 of the proposed structures.", "known_errors": ["Against 9 binding energies of H, O and small molecules on Ru, Rh and Ir, derived from measurements, the mean absolute error was 0.33 eV (29% of the mean size) in rev-vdW-DF2, 0.49 (43%) in r²SCAN+rVV10, 0.33 (29%) in optB88-vdW and 0.29 (25%) in RPBE. In rev-vdW-DF2, all of them were too strong. RPBE's error is mostly that of NH₃ and two alkanes, which it binds too weakly or not at all. In rev-vdW-DF2, 7 differences between them of over 0.2 eV (0.61 on average) were 25% off, and 100% had the right sign. So rev-vdW-DF2 missed our pass mark (0.2 eV and 25%, with differences under 50% off and 85% right in sign). Trends between faces are barely tested. No measured case had a halogen, a precursor or a large ligand, or was on Mo or a compound.", "A random 75 early fragments were searched again, about three times as hard and from another seed. In rev-vdW-DF2 that found a state over 0.1 eV lower (3% of a mean formation energy) in 6 of them, by at most 0.8 eV. The larger ones among them had had about 50 to 65 starts on PET-MAD, where later ones have 112."], "first_starts_that_became_something_else_on_PET-MAD": {"CH3CH(CH3)NCCH3* + CH3CH(CH3)NH*": 1}, "adsorption_energy_eV": {"reaction": "HiPr-amd(g) → HiPr-amd*", "rev-vdW-DF2": -2.29, "r²SCAN+rVV10": -2.45, "optB88-vdW": -2.42, "RPBE": -0.45, "range": "2.00 eV, 105% of their mean size (0.16 eV without RPBE)", "signs": "agree"}, "formation_energy_eV": {"reaction": "8 CH4(g) + 2 NH3(g) → HiPr-amd* + 10 H2(g)", "rev-vdW-DF2": 4.4, "r²SCAN+rVV10": 5.15, "optB88-vdW": 4.21, "RPBE": 7.8, "range": "3.59 eV, 67% of their mean size (0.94 eV without RPBE)", "signs": "agree"}, "desorption": {"about": "Whole, by detailed balance with an ideal gas, assuming that every collision sticks with no barrier, on 15 sites a nm². It may react sooner. The adsorbate's atoms vibrate harmonically on a rigid slab, with imaginary modes and those under 50 cm⁻¹ raised to that, which understates the entropy of what is loosely bound.", "°C": [200, 300, 400], "rev-vdW-DF2_zero_point_change_on_adsorbing_eV": 0.03, "free_energy_of_adsorption_at_10_Pa_eV": {"rev-vdW-DF2": [-0.66, -0.32, 0.02], "r²SCAN+rVV10": [-0.81, -0.47, -0.14], "optB88-vdW": [-0.78, -0.44, -0.11]}, "log10_rate_constant_per_s": {"rev-vdW-DF2": [-3.2, 1.0, 3.9], "r²SCAN+rVV10": [-4.8, -0.4, 2.7], "optB88-vdW": [-4.5, -0.1, 2.9], "range": [1.6, 1.4, 1.2]}, "unbound_at_this_structure_or_too_weakly_bound_for_a_rate_in": ["RPBE"]}, "in_rev-vdW-DF2": {"bonded": "C to 1 Al; N to 2 Al; N to 1 Al", "bonds_to_the_slab_Å": {"C5–Al(s)": [2.12], "N6–Al(s)": [1.97, 2.27], "N17–Al(s)": [2.09]}, "own_bonds_Å": {"C1–C5": 1.53, "C5–N6": 1.5, "N6–C7": 1.5, "C7–C9": 1.53, "C7–C13": 1.53, "C5–N17": 1.56, "N17–C19": 1.51, "C19–C21": 1.53, "C19–C25": 1.52}, "bader_charge_e": -1.69, "bader_charges_e": {"C1": 0.02, "C5": -0.04, "N6": -1.42, "C7": 0.31, "C9": 0.01, "C13": 0.01, "N17": -1.13, "C19": 0.31, "C21": 0.01, "C25": 0.01}, "work_function_eV": {"clean": 3.88, "with_it": 3.26}, "largest_move_of_a_slab_atom_Å": 0.47, "wavenumbers_cm-1": "54 65 86 103 115 123 157 186 197 204 236 240 264 267 280 305 317 365 384 399 403 439 495 523 575 663 728 762 822 835 894 902 920 922 935 939 986 1040 1053 1069 1104 1106 1124 1145 1148 1164 1292 1309 1317 1338 1342 1343 1356 1365 1366 1387 1416 1424 1426 1431 1437 1442 1445 1447 1456 1461 2828 2889 2914 2918 2923 2930 2939 2981 2983 2984 2987 2992 3001 3005 3011 3018 3031 3283", "poses_and_their_eV_above_it_on_the_structures_mesh": [["C to 1 Al; N to 2 Al; N to 1 Al", 0.0], ["C to 1 Al; N to 2 Al; N to 1 Al", 0.1], ["C to 1 Al; N to 2 Al; N to 1 Al", 0.18], ["C to 1 Al; N to 2 Al; N to 1 Al", 0.26]], "structure_Å": "C1 0.00 0.00 3.12; H2 -0.45 0.27 4.09; H3 -0.25 -1.05 2.92; H4 1.09 0.05 3.23; C5 -0.46 0.83 1.92; N6 -1.93 0.74 1.64; C7 -2.91 0.67 2.77; H8 -3.88 0.80 2.24; C9 -3.02 -0.68 3.48; H10 -2.98 -1.51 2.75; H11 -2.24 -0.85 4.23; H12 -3.99 -0.74 3.99; C13 -2.83 1.84 3.76; H14 -3.66 1.78 4.47; H15 -2.92 2.81 3.24; H16 -1.90 1.84 4.35; N17 -0.15 2.36 2.08; H18 -1.07 2.77 2.27; C19 0.70 2.82 3.23; H20 0.43 2.20 4.10; C21 0.35 4.27 3.55; H22 -0.73 4.39 3.77; H23 0.91 4.60 4.44; H24 0.60 4.94 2.72; C25 2.20 2.67 2.98; H26 2.48 1.67 2.62; H27 2.75 2.88 3.91; H28 2.54 3.42 2.24; Al(s) 0.58 0.15 0.19; Al(s) -2.57 2.19 0.01; Al(s) -2.19 -0.41 0.05; Al(s) 0.05 2.93 0.08"}, "run_times": ["a search for a fragment's poses with the learned potential PET-MAD (172 atoms): 1,463 s on 16 vCPUs (AMD EPYC).", "relaxations with a learned potential, and not DFT (172 atoms): 42 s on one shared H100.", "rev-vdW-DF2 relaxation of a slab, 5 runs (144 to 172 atoms): 128 to 710 s each on 16 vCPUs (AMD EPYC, Intel Xeon).", "rev-vdW-DF2 single point on a slab, with a search for lower electronic states, 2 runs (144 atoms): 99 to 707 s each on 16 vCPUs (AMD EPYC, Intel Xeon).", "r²SCAN+rVV10 single point on a slab, with a search for lower electronic states, 2 runs (144 to 172 atoms): 380 to 516 s each on 16 vCPUs (Intel Xeon).", "optB88-vdW single point on a slab, with a search for lower electronic states, 2 runs (144 to 172 atoms): 102 to 130 s each on 16 vCPUs (AMD EPYC).", "RPBE single point on a slab, with a search for lower electronic states, 2 runs (144 to 172 atoms): 76 to 192 s each on 16 vCPUs (AMD EPYC, Intel Xeon).", "a run of the DFT code that needed more memory (172 atoms): 1,526 s on 16 vCPUs (Intel Xeon).", "rev-vdW-DF2 single point on a slab, with a search for lower electronic states (172 atoms): 284 s on 32 vCPUs (AMD EPYC).", "rev-vdW-DF2 force constants of an adsorbate by finite differences in the DFT code, 5 runs (172 atoms): 1,160 to 3,080 s each on 16 vCPUs (AMD EPYC, Intel Xeon)."]}